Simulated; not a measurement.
{"formula": "Sr2Au15In2", "space_group": "R-3m", "property": "Bader charges", "method": {"name": "r²SCAN, with Bader's analysis of the density", "program": "our DFT code", "known_error": "In our tests on over 100 crystals, our DFT code's and VASP's mean charges of an element differed by 0.01 e in the median, and by about 0.3 e at most, in perchlorates, where our DFT code's match a calculation with all the electrons."}, "notes": ["A Bader charge is not an oxidation state: in a salt it's usually smaller, and in an alloy it also counts how the atoms share the space.", "Our own script averages the atoms' charges, and gives any maximum of the density on a bond between two like atoms of a non-metal or metalloid to those atoms.", "Electrons between the atoms, as in an electride, count as an atom's unless the density has a maximum there.", "The values leave out spin–orbit coupling."], "values": {"mean_charges_e": {"Sr": 1.51, "Au": -0.27, "In": 0.54}, "mean_basin_volumes_Å3": {"Sr": 18.6, "Au": 20.7, "In": 19.8}}, "structure": {"cell": {"a": 9.706, "c": 14.268}, "sites": [["Sr", "6c", 0, 0, 0.3487], ["Au", "9d", 0.5, 0, 0.5], ["Au", "18f", 0.3145, 0, 0], ["Au", "18h", 0.1637, 0.8363, 0.4881], ["In", "6c", 0, 0, 0.1006]], "relaxed_in": "r²SCAN", "starting_structure": "a calculated one from the Alexandria database"}, "ground_state": {"method": "r²SCAN", "program": "our DFT code", "energy_above_hull_meV_per_atom": 31, "magnetic_order": "none"}, "run_times": {"this_property": ["Our DFT code, r²SCAN single point with Bader charges (19 atoms, 256 k-points): 44 s on 16 vCPUs (Intel Xeon)."]}}